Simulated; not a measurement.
{"series": "Core levels after adsorption of SiMe3(NMe2) on bare silicides and aluminides", "what_changes": "the compound", "about": "These values are gathered from the members' own records, and the series may have further members that aren't given here. A pair of members is compared in the methods that have both. The methods disagree on it if two put it in opposite orders, each by more than any stated margin, and it's otherwise too close to tell if one is within that margin. Signs are counted likewise. A percentage is null where the mean size is within the margin. Agreement between methods doesn't show that they're right.", "quantities": [{"quantity": "Si 2p3/2 binding energy from the Fermi level, in eV", "methods_and_checks": ["Plane-wave PAW DFT in VASP 6.6.1, as the difference of total energies with and without a core hole, corrected on a surface for the hole's periodic images. Each functional takes the same structure, which r²SCAN+rVV10 in our DFT code relaxed, mostly from a learned potential's proposal. Each element's binding energies are tied to one measured line, so the functionals' agreement on their size shows little, and it's their changes between members that test them. The runs have a frozen core, and on our test molecules r²SCAN's 2p shifts of Al, Si, P and S were on average 6 to 7% larger than all-electron PySCF's, by up to 0.6 eV, and some metals' were off by as large a share or more. A small shift whose initial- and final-state parts nearly cancel can be off by a larger one. A member with unlike atoms of an element gives the sort that its note names. Unless the quantity names an element, that atom can be of another element from one member to the next, as the one that binds comes first. Outside metals each face has its own zero, its vacuum level, so a change of binding energy between faces includes that of their potentials, and spectra wouldn't show it as it stands. Members can differ in their site and coverage, and their own records have the known errors."], "members": [{"member": "bare C54-TiSi₂(001)", "note": "2p3/2 of Si in SiMe3(NMe2), bonded to N and 3 C; its own record has a doubt; its sort is unchecked against measurements. With a hole in every cell the work function is under 2 eV, so the species probably draws too many electrons.", "r²SCAN": 101.72, "RPBE": 101.67, "PBEsol": 101.61}, {"member": "bare CoSi₂(111), ending in a Si–Co–Si trilayer", "note": "2p3/2 of Si in SiMe3(NMe2), bonded to 3 C and N; its own record has a doubt; its sort is unchecked against measurements. With a hole in every cell the work function is under 2 eV, so the species probably draws too many electrons.", "r²SCAN": 101.2, "RPBE": 101.23, "PBEsol": 101.2}, {"member": "bare NiSi(010), in the setting Pnma, whose b is the shortest axis", "note": "2p3/2 of Si in SiMe3(NMe2), bonded to 3 C and N; its own record has a doubt; its sort is unchecked against measurements. With a hole in every cell the work function is under 2 eV, so the species probably draws too many electrons.", "r²SCAN": 101.76, "RPBE": 101.71, "PBEsol": 101.66}, {"member": "bare RuAl(110)", "note": "2p3/2 of Si in SiMe3(NMe2), bonded to N and 3 C; its own record has a doubt; its sort is unchecked against measurements. With a hole in every cell the work function is under 2 eV, so the species probably draws too many electrons.", "r²SCAN": 101.14, "RPBE": 101.11, "PBEsol": 101.07}], "agreement": {"margin": 0.1, "all methods": {"on_each_member's_sign": {"agree": 4, "disagree": 0}, "on_each_pair's_order": {"agree": 4, "disagree": 0, "too_close_to_tell": 2}}, "RPBE against r²SCAN": {"on_each_member's_sign": {"agree": 4, "disagree": 0}, "on_each_pair's_order": {"agree": 4, "disagree": 0, "too_close_to_tell": 2}, "mean_difference": -0.025, "mean_absolute_difference_as_percent_of_the_mean_size": 0.0, "mean_absolute_difference_in_changes_between_members_as_percent_of_their_mean_size": 10.9}, "PBEsol against r²SCAN": {"on_each_member's_sign": {"agree": 4, "disagree": 0}, "on_each_pair's_order": {"agree": 4, "disagree": 0, "too_close_to_tell": 2}, "mean_difference": -0.07, "mean_absolute_difference_as_percent_of_the_mean_size": 0.1, "mean_absolute_difference_in_changes_between_members_as_percent_of_their_mean_size": 15.1}}}, {"quantity": "shift from free SiMe3(NMe2)'s Si bonded to N and 3 C, in eV", "methods_and_checks": ["Plane-wave PAW DFT in VASP 6.6.1, as the difference of total energies with and without a core hole, corrected on a surface for the hole's periodic images. Each functional takes the same structure, which r²SCAN+rVV10 in our DFT code relaxed, mostly from a learned potential's proposal. Each element's binding energies are tied to one measured line, so the functionals' agreement on their size shows little, and it's their changes between members that test them. The runs have a frozen core, and on our test molecules r²SCAN's 2p shifts of Al, Si, P and S were on average 6 to 7% larger than all-electron PySCF's, by up to 0.6 eV, and some metals' were off by as large a share or more. A small shift whose initial- and final-state parts nearly cancel can be off by a larger one. A member with unlike atoms of an element gives the sort that its note names. Unless the quantity names an element, that atom can be of another element from one member to the next, as the one that binds comes first. Outside metals each face has its own zero, its vacuum level, so a change of binding energy between faces includes that of their potentials, and spectra wouldn't show it as it stands. Members can differ in their site and coverage, and their own records have the known errors."], "members": [{"member": "bare C54-TiSi₂(001)", "note": "2p3/2 of Si in SiMe3(NMe2), bonded to N and 3 C; counted from free SiMe3(NMe2)'s Si bonded to N and 3 C; its own record has a doubt; its sort is unchecked against measurements. With a hole in every cell the work function is under 2 eV, so the species probably draws too many electrons.", "r²SCAN": -0.37, "RPBE": -0.46, "PBEsol": -0.4}, {"member": "bare CoSi₂(111), ending in a Si–Co–Si trilayer", "note": "2p3/2 of Si in SiMe3(NMe2), bonded to 3 C and N; counted from free SiMe3(NMe2)'s Si bonded to N and 3 C; its own record has a doubt; its sort is unchecked against measurements. With a hole in every cell the work function is under 2 eV, so the species probably draws too many electrons.", "r²SCAN": 0.64, "RPBE": 0.51, "PBEsol": 0.54}, {"member": "bare NiSi(010), in the setting Pnma, whose b is the shortest axis", "note": "2p3/2 of Si in SiMe3(NMe2), bonded to 3 C and N; counted from free SiMe3(NMe2)'s Si bonded to N and 3 C; its own record has a doubt; its sort is unchecked against measurements. With a hole in every cell the work function is under 2 eV, so the species probably draws too many electrons.", "r²SCAN": 0.63, "RPBE": 0.47, "PBEsol": 0.53}, {"member": "bare RuAl(110)", "note": "2p3/2 of Si in SiMe3(NMe2), bonded to N and 3 C; counted from free SiMe3(NMe2)'s Si bonded to N and 3 C; its own record has a doubt; its sort is unchecked against measurements. With a hole in every cell the work function is under 2 eV, so the species probably draws too many electrons.", "r²SCAN": 0.03, "RPBE": -0.09, "PBEsol": 0.01}], "agreement": {"margin": 0.1, "all methods": {"on_each_member's_sign": {"agree": 3, "disagree": 0, "too_close_to_tell": 1}, "on_each_pair's_order": {"agree": 5, "disagree": 0, "too_close_to_tell": 1}}, "RPBE against r²SCAN": {"on_each_member's_sign": {"agree": 3, "disagree": 0, "too_close_to_tell": 1}, "on_each_pair's_order": {"agree": 5, "disagree": 0, "too_close_to_tell": 1}, "mean_difference": -0.125, "mean_absolute_difference_as_percent_of_the_mean_size": 29.9, "mean_absolute_difference_in_changes_between_members_as_percent_of_their_mean_size": 6.1}, "PBEsol against r²SCAN": {"on_each_member's_sign": {"agree": 3, "disagree": 0, "too_close_to_tell": 1}, "on_each_pair's_order": {"agree": 5, "disagree": 0, "too_close_to_tell": 1}, "mean_difference": -0.0625, "mean_absolute_difference_as_percent_of_the_mean_size": 15.0, "mean_absolute_difference_in_changes_between_members_as_percent_of_their_mean_size": 8.5}}}, {"quantity": "N 1s binding energy from the Fermi level, in eV", "methods_and_checks": ["Plane-wave PAW DFT in VASP 6.6.1, as the difference of total energies with and without a core hole, corrected on a surface for the hole's periodic images. Each functional takes the same structure, which r²SCAN+rVV10 in our DFT code relaxed, mostly from a learned potential's proposal. Each element's binding energies are tied to one measured line, so the functionals' agreement on their size shows little, and it's their changes between members that test them. The runs have a frozen core, and on our test molecules r²SCAN's 2p shifts of Al, Si, P and S were on average 6 to 7% larger than all-electron PySCF's, by up to 0.6 eV, and some metals' were off by as large a share or more. A small shift whose initial- and final-state parts nearly cancel can be off by a larger one. A member with unlike atoms of an element gives the sort that its note names. Unless the quantity names an element, that atom can be of another element from one member to the next, as the one that binds comes first. Outside metals each face has its own zero, its vacuum level, so a change of binding energy between faces includes that of their potentials, and spectra wouldn't show it as it stands. Members can differ in their site and coverage, and their own records have the known errors."], "members": [{"member": "bare C54-TiSi₂(001)", "note": "1s of N in SiMe3(NMe2), bonded to 2 C and Si, and to Ti of the surface; its sort is unchecked against measurements", "r²SCAN": 399.9, "RPBE": 399.86, "PBEsol": 399.96}, {"member": "bare CoSi₂(111), ending in a Si–Co–Si trilayer", "note": "1s of N in SiMe3(NMe2), bonded to 2 C and Si, and to Si of the surface; its sort is unchecked against measurements", "r²SCAN": 399.58, "RPBE": 399.61, "PBEsol": 399.73}, {"member": "bare NiSi(010), in the setting Pnma, whose b is the shortest axis", "note": "1s of N in SiMe3(NMe2), bonded to 2 C and Si, and to Si of the surface; its sort is unchecked against measurements", "r²SCAN": 400.31, "RPBE": 400.28, "PBEsol": 400.37}, {"member": "bare RuAl(110)", "note": "1s of N in SiMe3(NMe2), bonded to 2 C and Si, and to Ru of the surface; its sort is unchecked against measurements", "r²SCAN": 399.31, "RPBE": 399.34, "PBEsol": 399.45}], "agreement": {"margin": 0.1, "all methods": {"on_each_member's_sign": {"agree": 4, "disagree": 0}, "on_each_pair's_order": {"agree": 6, "disagree": 0}}, "RPBE against r²SCAN": {"on_each_member's_sign": {"agree": 4, "disagree": 0}, "on_each_pair's_order": {"agree": 6, "disagree": 0}, "mean_difference": -0.0025, "mean_absolute_difference_as_percent_of_the_mean_size": 0.0, "mean_absolute_difference_in_changes_between_members_as_percent_of_their_mean_size": 8.1}, "PBEsol against r²SCAN": {"on_each_member's_sign": {"agree": 4, "disagree": 0}, "on_each_pair's_order": {"agree": 6, "disagree": 0}, "mean_difference": 0.103, "mean_absolute_difference_as_percent_of_the_mean_size": 0.0, "mean_absolute_difference_in_changes_between_members_as_percent_of_their_mean_size": 10.5}}}, {"quantity": "shift from free SiMe3(NMe2)'s N bonded to 2 C and Si, in eV", "methods_and_checks": ["Plane-wave PAW DFT in VASP 6.6.1, as the difference of total energies with and without a core hole, corrected on a surface for the hole's periodic images. Each functional takes the same structure, which r²SCAN+rVV10 in our DFT code relaxed, mostly from a learned potential's proposal. Each element's binding energies are tied to one measured line, so the functionals' agreement on their size shows little, and it's their changes between members that test them. The runs have a frozen core, and on our test molecules r²SCAN's 2p shifts of Al, Si, P and S were on average 6 to 7% larger than all-electron PySCF's, by up to 0.6 eV, and some metals' were off by as large a share or more. A small shift whose initial- and final-state parts nearly cancel can be off by a larger one. A member with unlike atoms of an element gives the sort that its note names. Unless the quantity names an element, that atom can be of another element from one member to the next, as the one that binds comes first. Outside metals each face has its own zero, its vacuum level, so a change of binding energy between faces includes that of their potentials, and spectra wouldn't show it as it stands. Members can differ in their site and coverage, and their own records have the known errors."], "members": [{"member": "bare C54-TiSi₂(001)", "note": "1s of N in SiMe3(NMe2), bonded to 2 C and Si, and to Ti of the surface; counted from free SiMe3(NMe2)'s N bonded to 2 C and Si; its sort is unchecked against measurements", "r²SCAN": -0.07, "RPBE": -0.17, "PBEsol": -0.09}, {"member": "bare CoSi₂(111), ending in a Si–Co–Si trilayer", "note": "1s of N in SiMe3(NMe2), bonded to 2 C and Si, and to Si of the surface; counted from free SiMe3(NMe2)'s N bonded to 2 C and Si; its sort is unchecked against measurements", "r²SCAN": 1.14, "RPBE": 0.98, "PBEsol": 1.04}, {"member": "bare NiSi(010), in the setting Pnma, whose b is the shortest axis", "note": "1s of N in SiMe3(NMe2), bonded to 2 C and Si, and to Si of the surface; counted from free SiMe3(NMe2)'s N bonded to 2 C and Si; its sort is unchecked against measurements", "r²SCAN": 1.3, "RPBE": 1.12, "PBEsol": 1.22}, {"member": "bare RuAl(110)", "note": "1s of N in SiMe3(NMe2), bonded to 2 C and Si, and to Ru of the surface; counted from free SiMe3(NMe2)'s N bonded to 2 C and Si; its sort is unchecked against measurements", "r²SCAN": 0.32, "RPBE": 0.23, "PBEsol": 0.36}], "agreement": {"margin": 0.1, "all methods": {"on_each_member's_sign": {"agree": 3, "disagree": 0, "too_close_to_tell": 1}, "on_each_pair's_order": {"agree": 6, "disagree": 0}}, "RPBE against r²SCAN": {"on_each_member's_sign": {"agree": 3, "disagree": 0, "too_close_to_tell": 1}, "on_each_pair's_order": {"agree": 6, "disagree": 0}, "mean_difference": -0.132, "mean_absolute_difference_as_percent_of_the_mean_size": 18.7, "mean_absolute_difference_in_changes_between_members_as_percent_of_their_mean_size": 6.7}, "PBEsol against r²SCAN": {"on_each_member's_sign": {"agree": 3, "disagree": 0, "too_close_to_tell": 1}, "on_each_pair's_order": {"agree": 6, "disagree": 0}, "mean_difference": -0.04, "mean_absolute_difference_as_percent_of_the_mean_size": 8.5, "mean_absolute_difference_in_changes_between_members_as_percent_of_their_mean_size": 9.7}}}, {"quantity": "C 1s binding energy from the Fermi level, in eV", "methods_and_checks": ["Plane-wave PAW DFT in VASP 6.6.1, as the difference of total energies with and without a core hole, corrected on a surface for the hole's periodic images. Each functional takes the same structure, which r²SCAN+rVV10 in our DFT code relaxed, mostly from a learned potential's proposal. Each element's binding energies are tied to one measured line, so the functionals' agreement on their size shows little, and it's their changes between members that test them. The runs have a frozen core, and on our test molecules r²SCAN's 2p shifts of Al, Si, P and S were on average 6 to 7% larger than all-electron PySCF's, by up to 0.6 eV, and some metals' were off by as large a share or more. A small shift whose initial- and final-state parts nearly cancel can be off by a larger one. A member with unlike atoms of an element gives the sort that its note names. Unless the quantity names an element, that atom can be of another element from one member to the next, as the one that binds comes first. Outside metals each face has its own zero, its vacuum level, so a change of binding energy between faces includes that of their potentials, and spectra wouldn't show it as it stands. Members can differ in their site and coverage, and their own records have the known errors."], "members": [{"member": "bare C54-TiSi₂(001)", "note": "1s of C in SiMe3(NMe2), bonded to 3 H and Si; its own record has a doubt; its sort is unchecked against measurements. With a hole in every cell the work function is under 2 eV, so the species probably draws too many electrons.", "r²SCAN": 285.59, "RPBE": 285.45, "PBEsol": 285.49}, {"member": "bare CoSi₂(111), ending in a Si–Co–Si trilayer", "note": "1s of C in SiMe3(NMe2), bonded to 3 H and N; its sort is unchecked against measurements", "r²SCAN": 285.59, "RPBE": 285.61, "PBEsol": 285.58}, {"member": "bare NiSi(010), in the setting Pnma, whose b is the shortest axis", "note": "1s of C in SiMe3(NMe2), bonded to 3 H and N; its sort is unchecked against measurements", "r²SCAN": 285.95, "RPBE": 285.89, "PBEsol": 285.85}, {"member": "bare RuAl(110)", "note": "1s of C in SiMe3(NMe2), bonded to 3 H and Si; its own record has a doubt; its sort is unchecked against measurements. With a hole in every cell the work function is under 2 eV, so the species probably draws too many electrons.", "r²SCAN": 285.17, "RPBE": 285.09, "PBEsol": 285.1}]}, {"quantity": "shift from free SiMe3(NMe2)'s C bonded to 3 H and Si, in eV", "methods_and_checks": ["Plane-wave PAW DFT in VASP 6.6.1, as the difference of total energies with and without a core hole, corrected on a surface for the hole's periodic images. Each functional takes the same structure, which r²SCAN+rVV10 in our DFT code relaxed, mostly from a learned potential's proposal. Each element's binding energies are tied to one measured line, so the functionals' agreement on their size shows little, and it's their changes between members that test them. The runs have a frozen core, and on our test molecules r²SCAN's 2p shifts of Al, Si, P and S were on average 6 to 7% larger than all-electron PySCF's, by up to 0.6 eV, and some metals' were off by as large a share or more. A small shift whose initial- and final-state parts nearly cancel can be off by a larger one. A member with unlike atoms of an element gives the sort that its note names. Unless the quantity names an element, that atom can be of another element from one member to the next, as the one that binds comes first. Outside metals each face has its own zero, its vacuum level, so a change of binding energy between faces includes that of their potentials, and spectra wouldn't show it as it stands. Members can differ in their site and coverage, and their own records have the known errors."], "members": [{"member": "bare C54-TiSi₂(001)", "note": "1s of C in SiMe3(NMe2), bonded to 3 H and Si; counted from free SiMe3(NMe2)'s C bonded to 3 H and Si (the one at 289.62 eV in r²SCAN, 1.88 Å from its heavy neighbour); its own record has a doubt; its sort is unchecked against measurements. With a hole in every cell the work function is under 2 eV, so the species probably draws too many electrons. Of its like atoms that share a line, only the one with the hole gives the shift. They differ in the gas, so a step to another member can include a change of atom.", "r²SCAN": -0.27, "RPBE": -0.49, "PBEsol": -0.36}, {"member": "bare CoSi₂(111), ending in a Si–Co–Si trilayer", "note": "1s of C in SiMe3(NMe2), bonded to 3 H and Si; counted from free SiMe3(NMe2)'s C bonded to 3 H and Si; its own record has a doubt; its sort is unchecked against measurements. With a hole in every cell the work function is under 2 eV, so the species probably draws too many electrons.", "r²SCAN": -0.06, "RPBE": -0.17, "PBEsol": -0.14}, {"member": "bare NiSi(010), in the setting Pnma, whose b is the shortest axis", "note": "1s of C in SiMe3(NMe2), bonded to 3 H and Si; counted from free SiMe3(NMe2)'s C bonded to 3 H and Si (the one at 289.62 eV in r²SCAN, 1.88 Å from its heavy neighbour); its sort is unchecked against measurements. Of its like atoms that share a line, only the one with the hole gives the shift. They differ in the gas, so a step to another member can include a change of atom.", "r²SCAN": -0.4, "RPBE": -0.56, "PBEsol": -0.48}, {"member": "bare RuAl(110)", "note": "1s of C in SiMe3(NMe2), bonded to 3 H and Si; counted from free SiMe3(NMe2)'s C bonded to 3 H and Si (the one at 289.62 eV in r²SCAN, 1.88 Å from its heavy neighbour); its own record has a doubt; its sort is unchecked against measurements. With a hole in every cell the work function is under 2 eV, so the species probably draws too many electrons. Of its like atoms that share a line, only the one with the hole gives the shift. They differ in the gas, so a step to another member can include a change of atom.", "r²SCAN": 0.29, "RPBE": 0.07, "PBEsol": 0.21}], "agreement": {"margin": 0.1, "all methods": {"on_each_member's_sign": {"agree": 2, "disagree": 0, "too_close_to_tell": 2}, "on_each_pair's_order": {"agree": 5, "disagree": 0, "too_close_to_tell": 1}}, "RPBE against r²SCAN": {"on_each_member's_sign": {"agree": 2, "disagree": 0, "too_close_to_tell": 2}, "on_each_pair's_order": {"agree": 5, "disagree": 0, "too_close_to_tell": 1}, "mean_difference": -0.177, "mean_absolute_difference_as_percent_of_the_mean_size": 69.6, "mean_absolute_difference_in_changes_between_members_as_percent_of_their_mean_size": 17.1}, "PBEsol against r²SCAN": {"on_each_member's_sign": {"agree": 3, "disagree": 0, "too_close_to_tell": 1}, "on_each_pair's_order": {"agree": 6, "disagree": 0}, "mean_difference": -0.0825, "mean_absolute_difference_as_percent_of_the_mean_size": 32.4, "mean_absolute_difference_in_changes_between_members_as_percent_of_their_mean_size": 1.3}}}, {"quantity": "shift from free SiMe3(NMe2)'s C bonded to 3 H and N, in eV", "methods_and_checks": ["Plane-wave PAW DFT in VASP 6.6.1, as the difference of total energies with and without a core hole, corrected on a surface for the hole's periodic images. Each functional takes the same structure, which r²SCAN+rVV10 in our DFT code relaxed, mostly from a learned potential's proposal. Each element's binding energies are tied to one measured line, so the functionals' agreement on their size shows little, and it's their changes between members that test them. The runs have a frozen core, and on our test molecules r²SCAN's 2p shifts of Al, Si, P and S were on average 6 to 7% larger than all-electron PySCF's, by up to 0.6 eV, and some metals' were off by as large a share or more. A small shift whose initial- and final-state parts nearly cancel can be off by a larger one. A member with unlike atoms of an element gives the sort that its note names. Unless the quantity names an element, that atom can be of another element from one member to the next, as the one that binds comes first. Outside metals each face has its own zero, its vacuum level, so a change of binding energy between faces includes that of their potentials, and spectra wouldn't show it as it stands. Members can differ in their site and coverage, and their own records have the known errors."], "members": [{"member": "bare C54-TiSi₂(001)", "note": "1s of C in SiMe3(NMe2), bonded to 3 H and N; counted from free SiMe3(NMe2)'s C bonded to 3 H and N; its sort is unchecked against measurements", "r²SCAN": -1.13, "RPBE": -1.22, "PBEsol": -1.16}, {"member": "bare CoSi₂(111), ending in a Si–Co–Si trilayer", "note": "1s of C in SiMe3(NMe2), bonded to 3 H and N; counted from free SiMe3(NMe2)'s C bonded to 3 H and N; its sort is unchecked against measurements", "r²SCAN": -0.28, "RPBE": -0.42, "PBEsol": -0.37}, {"member": "bare NiSi(010), in the setting Pnma, whose b is the shortest axis", "note": "1s of C in SiMe3(NMe2), bonded to 3 H and N; counted from free SiMe3(NMe2)'s C bonded to 3 H and N; its sort is unchecked against measurements", "r²SCAN": -0.5, "RPBE": -0.65, "PBEsol": -0.56}, {"member": "bare RuAl(110)", "note": "1s of C in SiMe3(NMe2), bonded to 3 H and N; counted from free SiMe3(NMe2)'s C bonded to 3 H and N; its sort is unchecked against measurements", "r²SCAN": -0.72, "RPBE": -0.83, "PBEsol": -0.72}], "agreement": {"margin": 0.1, "all methods": {"on_each_member's_sign": {"agree": 4, "disagree": 0}, "on_each_pair's_order": {"agree": 6, "disagree": 0}}, "RPBE against r²SCAN": {"on_each_member's_sign": {"agree": 4, "disagree": 0}, "on_each_pair's_order": {"agree": 6, "disagree": 0}, "mean_difference": -0.123, "mean_absolute_difference_as_percent_of_the_mean_size": 18.6, "mean_absolute_difference_in_changes_between_members_as_percent_of_their_mean_size": 7.6}, "PBEsol against r²SCAN": {"on_each_member's_sign": {"agree": 4, "disagree": 0}, "on_each_pair's_order": {"agree": 6, "disagree": 0}, "mean_difference": -0.045, "mean_absolute_difference_as_percent_of_the_mean_size": 6.8, "mean_absolute_difference_in_changes_between_members_as_percent_of_their_mean_size": 10.8}}}, {"quantity": "shift from the substrate's own line, of a surface atom that the species has changed, in eV", "methods_and_checks": ["Plane-wave PAW DFT in VASP 6.6.1, as the difference of total energies with and without a core hole, corrected on a surface for the hole's periodic images. Each functional takes the same structure, which r²SCAN+rVV10 in our DFT code relaxed, mostly from a learned potential's proposal. Each element's binding energies are tied to one measured line, so the functionals' agreement on their size shows little, and it's their changes between members that test them. The runs have a frozen core, and on our test molecules r²SCAN's 2p shifts of Al, Si, P and S were on average 6 to 7% larger than all-electron PySCF's, by up to 0.6 eV, and some metals' were off by as large a share or more. A small shift whose initial- and final-state parts nearly cancel can be off by a larger one. A member with unlike atoms of an element gives the sort that its note names. Unless the quantity names an element, that atom can be of another element from one member to the next, as the one that binds comes first. Outside metals each face has its own zero, its vacuum level, so a change of binding energy between faces includes that of their potentials, and spectra wouldn't show it as it stands. Members can differ in their site and coverage, and their own records have the known errors."], "members": [{"member": "bare C54-TiSi₂(001)", "note": "2p3/2 of surface Ti bonded to 7 Si, and to N of the species; its sort is unchecked against measurements", "r²SCAN": 0.79, "RPBE": 0.72, "PBEsol": 0.73}, {"member": "bare CoSi₂(111), ending in a Si–Co–Si trilayer", "note": "2p3/2 of surface Si bonded to 3 Co, and to N of the species; its sort is unchecked against measurements", "r²SCAN": -0.09, "RPBE": -0.1, "PBEsol": -0.07}, {"member": "bare NiSi(010), in the setting Pnma, whose b is the shortest axis", "note": "2p3/2 of surface Si bonded to 4 Ni and Si, and to N of the species; its sort is unchecked against measurements", "r²SCAN": 0.32, "RPBE": 0.27, "PBEsol": 0.29}, {"member": "bare RuAl(110)", "note": "3d5/2 of surface Ru bonded to 6 Al and 4 Ru, and to N of the species; its sort is unchecked against measurements", "r²SCAN": 0.15, "RPBE": 0.13, "PBEsol": 0.15}], "agreement": {"margin": 0.1, "all methods": {"on_each_member's_sign": {"agree": 3, "disagree": 0, "too_close_to_tell": 1}, "on_each_pair's_order": {"agree": 6, "disagree": 0}}, "RPBE against r²SCAN": {"on_each_member's_sign": {"agree": 3, "disagree": 0, "too_close_to_tell": 1}, "on_each_pair's_order": {"agree": 6, "disagree": 0}, "mean_difference": -0.0375, "mean_absolute_difference_as_percent_of_the_mean_size": 11.1, "mean_absolute_difference_in_changes_between_members_as_percent_of_their_mean_size": 7.5}, "PBEsol against r²SCAN": {"on_each_member's_sign": {"agree": 3, "disagree": 0, "too_close_to_tell": 1}, "on_each_pair's_order": {"agree": 6, "disagree": 0}, "mean_difference": -0.0175, "mean_absolute_difference_as_percent_of_the_mean_size": 8.1, "mean_absolute_difference_in_changes_between_members_as_percent_of_their_mean_size": 9.6}}}]}